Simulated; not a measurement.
{"formula": "NiRhIr2", "space_group": "I-4m2", "property": "plasma frequency and Fermi velocity", "method": {"name": "r²SCAN", "program": "The DFT code and BoltzTraP2 26.3.1", "known_error": "In our tests on 28 metals, its plasma frequencies missed the measured ones by 13% in the median and were mostly too high, most of all in the magnets Fe and FeSn, at 1.7 and 2.6 times the measured."}, "notes": ["BoltzTraP2 interpolated the bands from 851 irreducible k-points. The sums over the Fermi surface are at 300 K, without spin–orbit coupling. The plasma frequency is Drude's, unscreened. All electrons are taken to have one mean free path λ, which isn't calculated. Correlations that make electrons heavier are left out.", "These are the figures of the magnetic order that is given, and can change much with that order.", "The remaining notes are on the crystal's structure and ground state.", "r²SCAN can give a metal moments that are too large, or that the real one lacks, and can choose the wrong order."], "caution": "The crystal's structure or ground state is in some doubt; see the notes after the results.", "values": {"plasma_frequency_eV": 6.1, "rms_fermi_velocity_1e5_m_per_s": 4.14, "resistivity_times_mean_free_path_1e-16_ohm_m2": 6.15, "lowest_plasma_frequency_eV": 4.33, "highest_plasma_frequency_eV": 6.81, "resistivity_times_mean_free_path_along_best_axis_1e-16_ohm_m2": 5.18, "resistivity_times_mean_free_path_along_worst_axis_1e-16_ohm_m2": 9.8, "spin_polarisation_of_current_percent": -6}, "structure": {"cell": {"a": 3.753, "c": 7.534}, "sites": [["Ni", "2a", 0, 0, 0], ["Rh", "2c", 0, 0.5, 0.25], ["Ir", "2b", 0, 0, 0.5], ["Ir", "2d", 0, 0.5, 0.75]], "relaxed_in": "r²SCAN", "starting_structure": "a calculated one from the Alexandria database"}, "ground_state": {"method": "r²SCAN", "program": "dft", "energy_above_hull_meV_per_atom": 17, "magnetic_order": "ferromagnetic", "kind_of_order_is_decided_in_this_method": false}, "notes_on_the_results": {"notes": ["The plasma frequency is 6.81 eV in the ab plane and 4.33 along c, with a root mean square of 6.10.", "The resistivity times λ is 5.18 × 10⁻¹⁶ Ω m² in the ab plane and 9.80 along c, with a harmonic mean of 6.15.", "The mean plasma frequency is 4.18 eV for the majority spin and 4.44 eV for the minority spin, which add in squares. In these sums the two spins have 0.49 and 0.61 states per eV and atom, with root-mean-square velocities of 4.27 and 4.03 × 10⁵ m/s. With one relaxation time, the current's spin polarisation is 6%, in favour of the minority spin.", "The remaining notes are on the crystal's structure and ground state.", "The magnetic order is undecided, since the lowest states are too close to rank with confidence."]}, "run_times": {"this_property": ["r²SCAN single point with band energies, 5 runs (4 atoms, 4,800 k-points, spin-polarised): from 16 s (bands at 163 k-points) to 27 s (bands at 851 k-points) on 16 vCPUs (AMD EPYC), summing to 1.7 min.", "BoltzTraP2, band interpolation and Boltzmann transport, 3 runs (4 atoms, 12 bands): from 15 s (163 irreducible k-points) to 16 s (851 irreducible k-points) on 4 vCPUs (AMD EPYC), summing to 47 s.", "Together these used 31 vCPU-minutes."]}}